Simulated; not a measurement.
{"formula": "MgHg2Te3", "space_group": "Cmc2_1", "property": "effective masses", "method": {"name": "r²SCAN+rVV10 without spin–orbit coupling or phonons, as the bare bands' conductivity masses, averaged over each edge's carriers at 300 K", "program": "The DFT code and BoltzTraP2 26.3.1", "known_error": "In our tests against HSE06 with spin–orbit coupling, r²SCAN's mean masses were 8% off for the electrons of 12 semiconductors and 13% off for the holes of nine, which were mostly too light."}, "notes": ["A carrier's mass is the harmonic mean over directions.", "The distance to the next band is the least at one k-point, among the states within 0.1 eV of the edge.", "Spin–orbit coupling on its heavy atoms can change the masses markedly.", "The remaining notes are on the crystal's structure and ground state.", "Without spin–orbit coupling, a narrow gap in r²SCAN+rVV10 of a compound of Sb, Te, Hg or Tl can be too wide as well as too narrow.", "With spin–orbit coupling a gap in r²SCAN+rVV10 is usually too narrow, so it needn't be nearer the real one than the gap without."], "structure": {"cell": {"a": 13.738, "b": 7.936, "c": 7.547}, "sites": [["Mg", "4a", 0, 0.1654, 0], ["Hg", "8b", 0.167, 0.3314, 0.4991], ["Te", "4a", 0, 0.1616, 0.3684], ["Te", "8b", 0.1642, 0.3326, 0.8743]], "relaxed_in": "r²SCAN+rVV10", "starting_structure": "a calculated one from the Open Quantum Materials Database"}, "values": {"electron_mass_mₑ": 0.087, "electron_masses_by_direction_mₑ": {"along c": 0.082, "along b": 0.089, "along a": 0.091}, "electron_density_of_states_mass_mₑ": 0.081, "effective_density_of_conduction_states_at_300_K_per_cm3": 5.7e+17, "conduction_bottom_at": "Γ", "distance_to_the_next_conduction_band_eV": 0.72, "hole_mass_mₑ": 0.84, "hole_masses_by_direction_mₑ": {"along b": 0.72, "along a": 0.76, "along c": 1.2}, "hole_density_of_states_mass_mₑ": 1.3, "effective_density_of_valence_states_at_300_K_per_cm3": 3.5e+19, "valence_top_at": "Γ", "distance_to_the_next_valence_band_eV": 0.0}, "ground_state": {"method": "r²SCAN+rVV10", "program": "dft", "energy_above_hull_meV_per_atom": 18, "magnetic_order": "none"}, "notes_on_the_results": {"notes": ["Two bands meet at the valence top."]}, "run_times": {"this_property": ["r²SCAN+rVV10 single point with band energies, 6 runs (12 atoms, 60 k-points): from 17 s (bands at 32 k-points) to 54 s (bands at 320 k-points) on 16 vCPUs (AMD EPYC), summing to 3.5 min.", "BoltzTraP2, band interpolation and Boltzmann transport (12 atoms, 5 bands, 410 irreducible k-points): 9 s on 4 vCPUs (AMD EPYC).", "Together these used 57 vCPU-minutes."]}}